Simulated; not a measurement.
{"material": "amorphous SiO₂/largely crystalline HfO₂ with an oxide layer of 75% W and 25% Yb", "family": "dipole layers between amorphous silica and largely crystalline hafnia", "design": {"dopant": "W", "codopant": "Yb", "share": 25}, "added_cations_1e14_per_cm2": {"W": 5.44, "Yb": 1.81}, "method": "Learned potentials made this structure. NEP89 quenched the two films, and PET-MAD relaxed them, and then, with every mass set to 25 u, melted the middle of the stack at 5000 K, held it at 3200 K for 4.5 ps, cooled it to 1400 K in 9 ps and then to 100 K, and relaxed it. r²SCAN in VASP at 420 eV (PAW, Γ point, dipole correction) then relaxed it for up to 12 steps, towards 0.12 eV/Å. Atoms tagged 0 stayed where the potentials put them, and those tagged 2 moved as one body. A threshold shift is the vacuum step of a blank, which is the same stack with a layer of HfO₂, less this stack's. The learned potential is poor for open 4f shells, so it melted Lu in place of Yb, and only the DFT relaxation tells the two apart. There Yb is trivalent, with its 4f electrons held in the core, so their levels are left out of the gap. Our DFT code has no PAW file of Eu, Gd or Yb with 4f in the core, so VASP calculated these cells. The undoped ones are our DFT code's.", "check_against_measurements": "This method missed its check: for six elements, differences between mean shifts were 0.32 V off, where 0.25 was allowed and predicting no change gives 0.44. That supports a large change's direction, and not its size. The other quantities are unchecked. No measured shift was compared for W. No measured shift was compared for Yb.", "limits": "There is no silicon channel, gate metal or fixed charge, and the layer was put at the interface by hand. The potentials have no explicit long-range electrostatics. PET-MAD's energies favour large dipoles more than r²SCAN's do, so it probably exaggerates differences between layers. The slab's free faces can set its gap. The melt's height is fixed by an assumed volume for each oxide, which the added thickness mostly repeats.", "note": "This is one small glass. Its step scatters from glass to glass by 0.6 to 1.2 V, depending on the layer, so only the mean of many is a prediction. A state's shares are of its weight inside VASP's PAW spheres, and another division would give other shares.", "zero_of_the_shifts": "The blank only adds HfO₂ to HfO₂, which should shift nothing, yet its vacuum step lies 0.26 ± 0.05 V from that of the stack with no layer, for an unknown cause. So the zero of these shifts is unsure by about that much, and those from the blank were mostly more negative than the measured ones. This layer's mean shift is negative from the blank and positive from the stack with no layer, so the calculation doesn't show which way it moves a threshold.", "threshold_shift_of_all_cells_V": {"mean": -0.183, "standard_error": 0.09, "cells": 126, "mean_from_the_stack_with_no_layer": 0.083}, "r2SCAN": {"vacuum_step_hafnia_less_silica_eV": -0.276, "slab_gap_eV": 2.762, "highest_filled_state_shares": {"Si": 0.0, "O": 0.94, "Hf": 0.06, "W": 0.0, "Yb": 0.0}, "lowest_empty_state_shares": {"Si": 0.0, "O": 0.2, "Hf": 0.08, "W": 0.72, "Yb": 0.01}, "threshold_shift_V": -1.129, "largest_force_left_eV_per_angstrom": 0.381, "dopants": {"W": {"effective_coordination_number": 5.11, "oxygen_bond_angstrom": 1.876, "share_of_its_oxygens_on_Si": 0.0, "share_of_its_oxygens_on_Hf": 0.7}, "Yb": {"effective_coordination_number": 5.52, "oxygen_bond_angstrom": 2.215, "share_of_its_oxygens_on_Si": 0.08, "share_of_its_oxygens_on_Hf": 0.5}}, "Si_O_Si_bridges": 48, "oxygens_on_one_Si": 0, "O_O_bonds": 0}, "structure_from_the_learned_potentials": {"cell_angstrom": [10.5, 10.5, 30.0], "elements": "Si O Si O O Si Si O Si O O O O Si O Si O O O O Si O Si O O Si Si Si O O O O Si O O Si O O O Si O O O Si O Si O O O O O O O Si Si O O O O O O O Si Si Si O Si O O Si O O O Hf O O O Hf Hf O Hf O O O O O O O O O O Hf O O O Hf O O O Hf O O O O O Hf O O O Hf O Hf O Hf Hf O Hf O O O O O Hf Hf O Hf Hf O O O Hf O Hf Hf O O Hf O O O Hf O Hf Hf O O O W O O O W O O O Yb O O O O O W Yb O O O O O O W W W O", "tags": "00001100011011111111101000011110101011010100110101001100111000000000110012211121221212212221111111212211222122122122121112221111221221122122211111111111111111111111111111111", "positions_angstrom": [[4.75, 7.036, 8.511], [2.42, 5.132, 5.765], [0.911, 1.338, 6.03], [9.968, 1.146, 5.261], [8.293, 0.616, 11.845], [7.34, 5.635, 9.174], [4.015, 5.354, 6.143], [6.361, 6.863, 8.721], [9.177, 10.267, 5.694], [10.272, 8.099, 9.781], [5.606, 0.666, 11.727], [8.077, 5.046, 7.864], [1.908, 3.895, 12.478], [4.217, 0.715, 10.895], [6.343, 4.656, 10.021], [0.152, 8.225, 11.371], [3.053, 4.462, 10.186], [9.653, 7.199, 12.187], [4.516, 0.832, 9.298], [2.156, 8.818, 9.134], [1.732, 4.678, 9.264], [4.184, 5.686, 7.752], [2.939, 8.458, 10.502], [8.884, 2.545, 7.976], [4.571, 6.675, 5.355], [6.017, 2.934, 6.118], [1.333, 4.062, 6.359], [6.992, 1.359, 11.274], [1.763, 7.826, 11.493], [6.711, 2.701, 19.326], [3.466, 9.817, 11.19], [9.097, 10.41, 7.334], [0.431, 3.573, 11.7], [2.568, 8.235, 5.374], [3.396, 2.05, 11.355], [8.727, 3.839, 7.003], [0.0, 9.769, 11.85], [7.03, 1.261, 9.636], [7.56, 3.459, 5.914], [8.843, 5.82, 11.79], [10.188, 4.301, 6.366], [7.033, 2.889, 11.789], [1.618, 2.688, 5.524], [0.97, 7.788, 8.727], [1.405, 6.231, 8.946], [9.83, 0.663, 11.36], [4.386, 8.223, 7.451], [0.046, 2.024, 11.928], [6.209, 0.022, 7.37], [9.868, 0.749, 9.753], [0.701, 8.116, 7.192], [10.209, 9.089, 5.174], [0.549, 3.964, 10.14], [3.347, 3.66, 11.567], [6.171, 10.5, 5.74], [0.667, 1.459, 7.63], [8.58, 5.944, 10.192], [4.769, 4.241, 12.125], [4.106, 7.417, 9.988], [5.818, 1.536, 5.279], [7.659, 10.104, 5.164], [1.819, 3.884, 7.88], [4.148, 8.184, 5.828], [5.887, 1.155, 8.48], [1.2, 8.951, 5.888], [4.926, 4.071, 5.726], [9.696, 1.158, 8.22], [5.078, 9.391, 5.239], [9.861, 4.624, 12.342], [6.336, 4.331, 11.62], [1.77, 10.483, 5.9], [5.759, 2.565, 7.689], [9.393, 7.635, 20.8], [4.27, 2.528, 24.412], [0.269, 9.532, 22.823], [6.56, 7.776, 21.077], [1.302, 2.338, 19.07], [2.715, 0.791, 19.491], [6.935, 7.778, 23.309], [9.689, 7.388, 16.506], [4.272, 6.027, 24.41], [3.126, 0.779, 24.833], [2.527, 6.113, 19.841], [5.568, 7.777, 24.781], [3.587, 4.627, 14.842], [0.271, 6.03, 22.823], [5.52, 9.531, 22.825], [3.785, 4.756, 17.676], [0.316, 4.278, 24.778], [8.045, 2.528, 23.02], [8.048, 6.029, 23.018], [0.222, 6.04, 20.302], [1.751, 1.011, 14.481], [5.282, 2.947, 16.342], [7.143, 7.492, 17.482], [7.923, 0.758, 19.42], [8.159, 4.064, 17.717], [9.404, 0.735, 20.921], [8.376, 4.278, 24.831], [4.96, 6.232, 20.712], [5.517, 2.53, 22.824], [3.128, 7.779, 24.832], [4.148, 0.786, 21.006], [1.363, 7.815, 21.09], [0.266, 2.527, 22.82], [9.521, 2.527, 24.408], [3.125, 4.279, 24.836], [6.559, 5.636, 19.427], [5.567, 4.277, 24.78], [9.524, 9.527, 24.411], [6.682, 0.762, 21.1], [9.52, 6.027, 24.408], [0.319, 0.779, 24.78], [10.197, 3.335, 17.487], [1.684, 4.279, 23.307], [2.798, 9.529, 23.021], [0.088, 2.46, 20.748], [5.52, 6.028, 22.823], [6.786, 4.069, 21.258], [9.028, 9.509, 19.142], [9.284, 4.45, 20.782], [8.378, 0.78, 24.835], [4.272, 9.529, 24.41], [6.934, 0.778, 23.31], [3.88, 7.998, 21.127], [10.433, 9.432, 20.704], [7.836, 7.853, 19.398], [6.508, 9.565, 19.125], [2.795, 2.529, 23.022], [2.798, 6.027, 23.021], [2.621, 4.083, 19.275], [5.568, 0.78, 24.782], [1.684, 0.778, 23.306], [5.26, 9.582, 20.74], [4.551, 7.199, 18.981], [8.046, 9.529, 23.027], [1.686, 7.778, 23.307], [1.446, 0.884, 21.18], [8.377, 7.776, 24.835], [0.318, 7.78, 24.779], [6.934, 4.278, 23.307], [5.243, 10.372, 16.245], [8.263, 5.884, 16.799], [5.243, 2.56, 20.728], [1.559, 6.664, 15.551], [10.158, 1.39, 16.745], [4.194, 4.358, 20.743], [1.371, 1.074, 16.157], [7.001, 1.443, 14.644], [2.75, 8.066, 17.537], [6.601, 5.178, 15.862], [4.745, 5.006, 16.154], [9.182, 2.537, 19.224], [1.496, 9.586, 19.391], [3.914, 9.577, 19.139], [5.137, 8.508, 17.364], [9.916, 4.704, 15.96], [8.908, 6.05, 18.889], [7.34, 5.425, 12.364], [2.67, 0.7, 17.328], [1.373, 4.17, 21.103], [2.68, 7.965, 19.46], [1.395, 4.636, 14.903], [1.496, 3.037, 16.286], [0.764, 7.377, 18.629], [0.7, 4.712, 18.619], [0.903, 9.518, 16.188], [3.875, 2.452, 19.174], [4.636, 6.784, 16.108], [6.212, 1.39, 16.162], [7.818, 4.279, 19.63], [0.921, 7.826, 16.76], [7.475, 1.096, 17.42]]}, "structure_after_r2SCAN": {"cell_angstrom": [10.5, 10.5, 30.0], "elements": "Si O Si O O Si Si O Si O O O O Si O Si O O O O Si O Si O O Si Si Si O O O O Si O O Si O O O Si O O O Si O Si O O O O O O O Si Si O O O O O O O Si Si Si O Si O O Si O O O Hf O O O Hf Hf O Hf O O O O O O O O O O Hf O O O Hf O O O Hf O O O O O Hf O O O Hf O Hf O Hf Hf O Hf O O O O O Hf Hf O Hf Hf O O O Hf O Hf Hf O O Hf O O O Hf O Hf Hf O O O W O O O W O O O Yb O O O O O W Yb O O O O O O W W W O", "tags": "00001100011011111111101000011110101011010100110101001100111000000000110012211121221212212221111111212211222122122122121112221111221221122122211111111111111111111111111111111", "positions_angstrom": [[4.75, 7.036, 8.511], [2.42, 5.132, 5.765], [0.911, 1.338, 6.03], [9.968, 1.146, 5.261], [8.276, 0.54, 11.789], [7.35, 5.647, 9.166], [4.015, 5.354, 6.143], [6.361, 6.863, 8.721], [9.177, 10.267, 5.694], [10.276, 8.111, 9.779], [5.574, 0.728, 11.725], [8.077, 5.046, 7.864], [1.92, 3.884, 12.421], [4.194, 0.709, 10.871], [6.374, 4.641, 9.988], [0.147, 8.232, 11.372], [3.058, 4.506, 10.16], [9.63, 7.219, 12.176], [4.52, 0.789, 9.274], [2.16, 8.808, 9.143], [1.723, 4.678, 9.257], [4.184, 5.686, 7.752], [2.936, 8.441, 10.515], [8.884, 2.545, 7.976], [4.571, 6.675, 5.355], [6.017, 2.934, 6.118], [1.333, 4.062, 6.359], [6.996, 1.353, 11.274], [1.754, 7.814, 11.501], [7.094, 2.729, 18.889], [3.474, 9.801, 11.189], [9.097, 10.41, 7.334], [0.409, 3.56, 11.678], [2.568, 8.235, 5.374], [3.338, 2.05, 11.226], [8.727, 3.839, 7.003], [0.025, 9.779, 11.842], [7.026, 1.257, 9.631], [7.56, 3.459, 5.914], [8.836, 5.835, 11.77], [10.188, 4.301, 6.366], [7.104, 2.891, 11.747], [1.618, 2.688, 5.524], [0.97, 7.788, 8.727], [1.378, 6.225, 8.945], [9.822, 0.656, 11.356], [4.386, 8.223, 7.451], [-0.003, 2.028, 11.947], [6.209, 0.022, 7.37], [9.882, 0.759, 9.749], [0.701, 8.116, 7.192], [10.209, 9.089, 5.174], [0.565, 3.918, 10.116], [3.358, 3.642, 11.497], [6.171, 10.5, 5.74], [0.667, 1.459, 7.63], [8.586, 5.974, 10.172], [4.798, 4.169, 12.033], [4.098, 7.404, 9.983], [5.818, 1.536, 5.279], [7.659, 10.104, 5.164], [1.819, 3.884, 7.88], [4.148, 8.184, 5.828], [5.887, 1.155, 8.48], [1.2, 8.951, 5.888], [4.926, 4.071, 5.726], [9.696, 1.158, 8.22], [5.078, 9.391, 5.239], [9.857, 4.639, 12.266], [6.368, 4.312, 11.583], [1.77, 10.483, 5.9], [5.759, 2.565, 7.689], [9.785, 7.65, 20.389], [4.656, 2.551, 23.974], [0.656, 9.555, 22.386], [6.946, 7.816, 20.673], [1.697, 2.357, 18.672], [3.12, 0.822, 19.098], [7.322, 7.801, 22.872], [10.1, 7.426, 16.043], [4.659, 6.05, 23.973], [3.513, 0.802, 24.396], [2.921, 6.142, 19.387], [5.955, 7.8, 24.344], [4.014, 4.641, 14.505], [0.658, 6.053, 22.386], [5.907, 9.554, 22.388], [4.249, 4.788, 17.321], [0.703, 4.301, 24.341], [8.432, 2.551, 22.583], [8.435, 6.051, 22.581], [0.617, 6.053, 19.885], [2.201, 1.114, 14.093], [5.73, 2.968, 15.939], [7.577, 7.517, 17.091], [8.333, 0.767, 19.034], [8.584, 4.087, 17.319], [9.806, 0.75, 20.513], [8.763, 4.301, 24.394], [5.372, 6.267, 20.303], [5.904, 2.552, 22.387], [3.514, 7.802, 24.395], [4.546, 0.816, 20.593], [1.751, 7.82, 20.673], [0.653, 2.55, 22.383], [9.908, 2.55, 23.971], [3.512, 4.302, 24.399], [6.997, 5.713, 19.055], [5.954, 4.3, 24.343], [9.911, 9.55, 23.974], [7.067, 0.794, 20.676], [9.907, 6.05, 23.971], [0.706, 0.802, 24.343], [10.608, 3.33, 17.123], [2.071, 4.301, 22.87], [3.184, 9.552, 22.584], [0.493, 2.47, 20.337], [5.907, 6.051, 22.386], [7.182, 4.073, 20.836], [9.424, 9.526, 18.76], [9.699, 4.468, 20.364], [8.765, 0.803, 24.398], [4.658, 9.552, 23.973], [7.321, 0.801, 22.873], [4.265, 8.035, 20.722], [10.821, 9.44, 20.294], [8.231, 7.863, 19.011], [6.919, 9.583, 18.724], [3.182, 2.552, 22.585], [3.185, 6.05, 22.584], [3.03, 4.107, 18.873], [5.954, 0.803, 24.345], [2.071, 0.801, 22.869], [5.659, 9.618, 20.327], [4.98, 7.236, 18.588], [8.433, 9.552, 22.59], [2.073, 7.801, 22.87], [1.837, 0.909, 20.765], [8.764, 7.798, 24.398], [0.705, 7.803, 24.342], [7.32, 4.301, 22.87], [5.693, 10.399, 15.811], [8.704, 5.92, 16.416], [5.639, 2.588, 20.303], [2.017, 6.722, 15.172], [10.579, 1.423, 16.345], [4.61, 4.398, 20.307], [1.803, 1.082, 15.776], [7.506, 1.474, 14.257], [3.163, 8.097, 17.144], [7.06, 5.215, 15.491], [5.197, 5.047, 15.797], [9.578, 2.551, 18.832], [1.909, 9.607, 19.012], [4.326, 9.623, 18.733], [5.572, 8.535, 16.975], [10.357, 4.725, 15.609], [9.327, 6.075, 18.481], [7.334, 5.431, 12.329], [3.111, 0.734, 16.953], [1.79, 4.19, 20.684], [3.091, 7.998, 19.071], [1.831, 4.662, 14.672], [1.937, 3.054, 16.009], [1.134, 7.422, 18.223], [1.108, 4.733, 18.227], [1.328, 9.582, 15.782], [4.263, 2.479, 18.778], [5.075, 6.828, 15.698], [6.676, 1.414, 15.769], [8.22, 4.305, 19.223], [1.327, 7.871, 16.369], [7.927, 1.108, 17.039]]}, "run_times": ["melt and quench of 2 cells with the learned potential PET-MAD, 64 runs (173 atoms): 2,274 to 6,916 s each on 4 vCPUs (AMD EPYC, Intel Xeon).", "r²SCAN relaxation in VASP, 128 runs (173 atoms): 1,358 to 14,206 s each on 16 vCPUs (AMD EPYC, Intel Xeon).", "HSE06 single point in VASP, 4 runs (173 atoms): 2,264 to 3,886 s each on 16 vCPUs (AMD EPYC, Intel Xeon)."]}